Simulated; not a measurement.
{"formula": "GeIrO4", "space_group": "Cmmm", "property": "electron–phonon coupling and superconductivity", "method": {"name": "An attempt at harmonic phonons and their coupling to the electrons by linear response in r²SCAN, without spin–orbit coupling, and then at the isotropic Eliashberg equations, with an assumed μ* of 0.13, the conventional value (arXiv:cond-mat/9604124), which we take at the phonons' root mean square energy", "program": "dft", "known_error": "In our tests on 39 superconductors it gave 0.3 to 5.5 times the measured transition temperature, and typically 1.3 times, on 20 its λ was typically 1.5 times the value inferred from experiment, and a few metals that hardly superconduct, or don't, got transitions of up to 12 K."}, "notes": ["With an eighth of the points on the mesh for the Fermi surface, λ comes out within 1%. The full mesh's density of states is within 3% of the converged one. The phonons' own mesh wasn't refined. At q = (0, 0, 0.5), q = (0, 1, 0.5) and q = (0.5, 0.5, 0) in the reciprocal axes of the cell that is given, where a distortion would double the primitive cell, the phonons are merely interpolated, so an instability there could be missed.", "The remaining notes are on the crystal's structure and ground state.", "Without a U, r²SCAN can turn an insulating oxide or halide with moments into a metal.", "The magnetic orders were compared without spin–orbit coupling, which is strong on Ir, and can change which is lowest.", "r²SCAN can give a metal moments that are too large, or that the real one lacks, and can choose the wrong order."], "caution": "Some of these results are doubtful; see the notes after them.", "structure": {"cell": {"a": 6.296, "b": 6.34, "c": 3.033}, "sites": [["Ge", "2a", 0, 0, 0], ["Ir", "2c", 0.5, 0, 0.5], ["O", "4g", 0.2986, 0, 0], ["O", "4j", 0, 0.1868, 0.5]], "relaxed_in": "r²SCAN", "starting_structure": "a calculated one from the Open Quantum Materials Database"}, "values": {"electron_phonon_coupling_lambda": null, "superconducting_temperature_K": null}, "ground_state": {"method": "r²SCAN", "program": "dft", "energy_above_hull_meV_per_atom": 99, "magnetic_order": "antiferromagnetic", "kind_of_order_is_decided_in_this_method": false}, "notes_on_the_results": {"notes": ["No value is given. The ground state has moments, which a run in PBEsol didn't keep, and this calculation is of the crystal without them.", "The run's numbers follow all the same. They may be far off.", "The DFT code relaxed the crystal again in r²SCAN, where its volume is 0.1% smaller. Linear response gave its harmonic phonons and their coupling to the electrons, on a mesh that stands for a supercell 11 Å wide. The electrons' smearing of 0.4 eV, with which the phonons were calculated, can hide a weak charge-density wave. For the sums over the Fermi surface, the phonons and their coupling were interpolated onto a much denser mesh.", "Coupling: λ = 0.18, with 0.56 states per eV per atom at r²SCAN's Fermi level. The density of states is averaged over much less than 0.1 eV, and a mean over that range differs from it. The phonons that couple have a logarithmic mean of 50.5 meV and a root mean square of 62.9 meV, so λ⟨ω²⟩ = 727 meV². That product goes inversely as the mass of the atoms that move, so it weighs light atoms most, and compares the strength of scattering only between crystals of like masses. The highest phonon is 102.6 meV.", "Phonons under 64.3 meV give half of λ. By wavevector, the 40% of the zone that couples most strongly gives half. The three lowest of the 18 branches give 16%. By the atoms that move, Ge gives 0.02, Ir gives 0.03 and O gives 0.14.", "Transition: the isotropic Eliashberg equations give none down to 0.1 K with an assumed repulsion of μ* = 0.13, or even 0.10.", "The coupling makes the electrons 1 + λ = 1.18 times as heavy, and with that their heat capacity over the temperature is γ = 9.38 mJ/(mol K²) per formula unit. The bands alone give a plasma energy of E = 2.5 eV and a Fermi speed of v = 0.21 × 10⁶ m/s, in the mean over directions. With no isotropic transition, no gap, penetration depth or coherence length is given.", "The Fermi level lies on a narrow peak, where the density of states is 39% above its mean over about 0.2 eV either way. The smeared phonons don't feel that peak, and scattering would wash it out, so λ may be too high. Spin–orbit coupling is left out, which may matter with Ir.", "The remaining notes are on the crystal's structure and ground state.", "The magnetic order is undecided, since the lowest states are too close to rank with confidence.", "Spin–orbit coupling takes the ground state's density of states at the Fermi level from 0.24 to 0.31 per eV per atom."]}, "run_times": {"this_property": ["r²SCAN single point, 2 runs (6 atoms): 4 s (144 k-points) and 8 s (1,440 k-points) on 4 vCPUs (AMD EPYC).", "r²SCAN relaxation (6 atoms, 600 k-points, 5 steps): 9 s on 4 vCPUs (AMD EPYC).", "r²SCAN DFPT electron–phonon coupling with its ground state, Boltzmann resistivity and Eliashberg equations (6 atoms, 648 k-points, 24-point q-mesh, 12,288-point fine k- and q-mesh): 13 min on 60 vCPUs (Intel Xeon).", "Together these used 13 vCPU-hours."]}}